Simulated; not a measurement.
{"formula": "Ni2P2O7", "space_group": "P2_1/c", "property": "dielectric response", "method": {"name": "r²SCAN+U (U = 2.4 eV on Ni) finite displacements for the vibrations and the Born charges, by forces and Berry phases, and HSE06 perturbation theory for the electronic permittivity, at 0 K, in its magnetic order", "program": "dft", "known_error": "In our tests of this method on magnetic insulators in which HSE06 gave a value, most of them with a U, the electronic permittivity was typically 5% from the measured one (12 crystals, whose mean errors reached 10%), and the static one typically 7% (15, many measured at room temperature, whose mean errors reached 21%)."}, "notes": ["Perturbation theory here doesn't take r²SCAN with spin, so the electronic permittivity is HSE06's, on the same structure.", "The indices and the reflectance, at normal incidence, hold well below the gap and above the vibrations, and the polarisability is by Clausius and Mossotti's relation. A single permittivity is a mean over directions, and the single index and the reflectance follow from the mean electronic permittivity. The principal indices are listed lowest first, and the birefringence is their spread.", "Tensors have x along a and y in the plane of a and b, and a Born tensor is that of the atom at its site's listed position, with a row for each direction of the field. An element's sites are numbered in the structure's order.", "The listed frequencies are harmonic, at Γ and transverse, with each degenerate set given once. Stability away from Γ wasn't calculated.", "The remaining notes are on the crystal's structure and ground state.", "In our tests on oxides of divalent Mn or Ni, the gap in r²SCAN with a U was mostly too narrow, by up to 1.8 eV.", "r²SCAN+U can choose the wrong magnetic order, or give one to a crystal that really has none."], "structure": {"cell": {"a": 4.474, "b": 9.902, "c": 5.209, "beta": 97.39}, "sites": [["Ni", "4e", 0.4031, 0.1565, 0.5818], ["P", "4e", 0.1426, 0.6119, 0.3428], ["O", "2a", 0, 0, 0], ["O", "4e", 0.1165, 0.2046, 0.2605], ["O", "4e", 0.2864, 0.5425, 0.1271], ["O", "4e", 0.3817, 0.6788, 0.5369]], "relaxed_in": "r²SCAN+U (U = 2.4 eV on Ni)", "starting_structure": "a measured one from the Crystallography Open Database"}, "values": {"static_permittivity": 7.74, "electronic_permittivity": 3.13, "ionic_permittivity": 4.6, "refractive_index": 1.77, "principal_refractive_indices": [1.765, 1.77, 1.776], "birefringence": 0.012, "reflectance_below_the_gap": 0.077, "electronic_polarisability_Å3_per_formula_unit": 11.4, "static_permittivity_tensor": [[8.11, 0, -1.05], [0, 7.66, 0], [-1.05, 0, 7.44]], "electronic_permittivity_tensor": [[3.11, 0, 0], [0, 3.16, 0], [0, 0, 3.13]], "born_charges_e": [{"site": "Ni", "mean": 2.28, "tensor": [[2.15, -0.05, 0.02], [-0.04, 2.38, 0.08], [0, 0.02, 2.32]]}, {"site": "P", "mean": 4.03, "tensor": [[4.16, 0.02, -0.12], [0.28, 3.99, -0.05], [-0.06, -0.23, 3.95]]}, {"site": "O1", "mean": -2.09, "tensor": [[-1.78, 1.05, 0.83], [1.15, -2.62, -1.19], [0.81, -1.19, -1.86]]}, {"site": "O2", "mean": -1.74, "tensor": [[-2.04, -0.61, -0.4], [-0.62, -1.59, -0.1], [-0.42, -0.09, -1.59]]}, {"site": "O3", "mean": -1.75, "tensor": [[-1.67, 0.34, 0.63], [0.23, -1.84, -0.35], [0.6, -0.37, -1.75]]}, {"site": "O4", "mean": -1.78, "tensor": [[-1.7, -0.44, -0.54], [-0.49, -1.63, -0.35], [-0.52, -0.24, -1.99]]}], "infrared_active_frequencies_cm-1": [97, 111, 122, 140, 148, 168, 181, 227, 236, 248, 250, 269, 281, 317, 344, 426, 441, 471, 497, 512, 519, 554, 558, 587, 602, 942, 957, 1046, 1067, 1090, 1106, 1167, 1218], "permittivity_that_each_adds": [0.23, 0.32, 0.16, 0.02, 0.02, 0.55, 0.14, 0.07, 0.01, 0.04, 0.07, 0.7, 0.37, 0.28, 0.0, 0.03, 0.01, 0.03, 0.05, 0.09, 0.13, 0.19, 0.21, 0.0, 0.09, 0.05, 0.12, 0.15, 0.27, 0.0, 0.13, 0.05, 0.02], "other_optical_frequencies_cm-1": [102, 133, 158, 202, 211, 214, 225, 246, 258, 289, 308, 330, 378, 393, 402, 411, 456, 472, 527, 538, 561, 596, 725, 727, 1036, 1045, 1068, 1089, 1094, 1102], "highest_polar_longitudinal_frequency_cm-1": 1257}, "ground_state": {"method": "r²SCAN+U", "program": "dft", "energy_above_hull_meV_per_atom": 0, "magnetic_order": "antiferromagnetic"}, "notes_on_the_results": {"notes": ["Of the 4.60 that the ions add to the mean permittivity, 0.70 comes from the vibration at 269 cm⁻¹ (kinetic energy 55% Ni and 41% O), 0.55 from that at 168 cm⁻¹ (74% Ni and 18% O) and 0.37 from that at 281 cm⁻¹ (50% Ni, 38% O and 12% P). The lowest vibration that adds 0.1 or more is at 97 cm⁻¹ (70% O, 15% Ni and 15% P), and adds 0.23. The polar vibrations' mean frequency, weighted by what each adds and taken over inverse squares, is 204 cm⁻¹.", "The lowest optical vibration's kinetic energy is 70% O, 15% Ni and 15% P, and the highest one's 82% O and 18% P.", "The structure's symmetry forbids piezoelectricity.", "For comparison, the crystal was relaxed again and calculated wholly in PBEsol, with a U of 6.2 eV on Ni. Its volume there is 0.3% larger. Its gap on the k-mesh is then 3.94 eV. That gives a mean electronic permittivity of 3.44 and a static one of 8.45, with the lowest vibration at 89 cm⁻¹. That relaxation, and any run in PBEsol with phonons or Berry phases, count in this record's times, but not in its values."]}, "run_times": {"this_property": ["r²SCAN+U finite-difference Γ-point phonons with their ground state (22 atoms, 48 k-points, spin-polarised): 17 min on 16 vCPUs (Intel Xeon).", "r²SCAN+U single point with Berry-phase polarisation, 34 runs (22 atoms, 75 k-points, spin-polarised): 21 to 83 s each on 16 vCPUs (Intel Xeon), summing to 19 min.", "HSE06 single point (22 atoms, 12 k-points, spin-polarised): 90 s on 16 vCPUs (Intel Xeon).", "HSE06 DFPT permittivity and Born charges with their ground state (22 atoms, 12 k-points, further k-points of its own for the field's response, spin-polarised): 7.3 min on 16 vCPUs (Intel Xeon).", "PBEsol+U single point (22 atoms, 48 k-points, spin-polarised): 28 s on 4 vCPUs (Intel Xeon Platinum 8488C).", "PBEsol+U single point (22 atoms, 168 k-points, spin-polarised): 25 s on 16 vCPUs (AMD EPYC).", "PBEsol+U relaxation (22 atoms, 48 k-points, spin-polarised, 5 steps): 28 s on 4 vCPUs (AMD EPYC 9R45).", "PBEsol+U single point with band energies, 2 runs (22 atoms, 168 k-points, spin-polarised): 68 s (bands at 41 k-points) and 2.9 min (bands at 112 k-points) on 4 vCPUs.", "PBEsol+U single point with band energies (22 atoms, 168 k-points, bands at 10 k-points, spin-polarised): 27 s on 16 vCPUs (AMD EPYC).", "PBEsol+U DFPT Γ-point phonons, permittivity and Born charges with their ground state (22 atoms, 48 k-points, further k-points of its own for the field's response, spin-polarised): 8.4 min on 16 vCPUs (Intel Xeon).", "Together these used 15 vCPU-hours."]}}